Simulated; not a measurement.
{"formula": "PrMn2", "space_group": "P6_3/mmc", "property": "optical response and colour of a metal", "method": {"name": "r²SCAN", "program": "our DFT code", "known_error": "In our tests on 21 metals, its reflectance near 633 nm missed the measured one by 4 percentage points in the median, but by 19 to 28 in copper, TiN and AuAl₂, and in an earlier test by 38 in VN."}, "notes": ["The spectrum is that of independent particles, without local fields or spin–orbit coupling. The free electrons' damping isn't calculated, but taken as 0.1 eV. The transitions between bands are smeared by 0.1 eV, and their lifetimes, which would smooth peaks and dips, are left out.", "A reflectance is a flat surface's at normal incidence, and the colour is that of its mirror reflection in daylight. They and ε are means over polarisations. The film is free-standing and has that mean ε, and the sunlight is AM1.5G. The sphere is far smaller than the wavelength, and a value for a range is a mean over photon energy.", "These are the figures of the magnetic order that is given, and can change much with that order. The plasma energy and colour can be far off if the moments are false. Its magnetic order, with its orbitals, has less symmetry than the structure, and so adds to any difference between polarisations. Domains, or warmth, would average that part out. The 4f electrons of Pr are held in the core, so every transition from or to them is missing.", "The lowest plasmon is taken as the first energy at which ε₁ rises through zero with an ε₂ under 2, or under 5 if that zero is sharp. The strongest peak of energy loss can lie far higher. Over 8 eV ε₁ often grazes zero, so the plasmon can be many eV wide, and another zero could have counted. Its energy hasn't been tested against measurement.", "The remaining notes are on the crystal's structure and ground state.", "Pr is calculated as trivalent, with its 4f electrons held in the core, so their moment and levels are left out. Its PAW file is pslibrary's, regenerated with an added f projector that was set by agreement with VASP.", "A non-collinear magnetic order, of which none was calculated, may be lower.", "r²SCAN can give a metal moments that are too large, or that the real one lacks, and can choose the wrong order.", "r²SCAN's large moments on Mn made several metals' volumes over 5% too large in our tests."], "caution": "The crystal's structure or ground state is in some doubt; see the notes after the results.", "values": {"unscreened_plasma_energy_of_free_electrons_eV": 1.8, "polarisation_of_plasmon_and_onset": "across c", "lowest_plasmon_eV": 12.31, "interband_onset_eV": null, "reflectance_percent": {"450 nm": 53, "550 nm": 57, "633 nm": 61, "650 nm": 62}, "permittivity_at_633_nm": {"ε1": -7.4, "ε2": 19}, "interband_ε2": {"0.5 eV": 85, "0.75 eV": 70, "1 eV": 49, "1.25 eV": 39, "1.5 eV": 29, "2 eV": 18, "3 eV": 11, "5 eV": 5.8}, "plasmonic_quality_−ε1/ε2_at_633_nm": 0.39, "colour_CIELAB": {"L*": 81, "a*": 2, "b*": 4, "C*": 4}, "sunlight_absorbed_by_an_opaque_piece_percent": 38, "daylight_through_a_10_nm_film_percent": 27, "width_of_hyperbolic_range_eV": null, "absorption_of_a_small_sphere_in_water_um2_per_um3": {"400 to 700 nm": 19, "700 to 1350 nm": 4.4}, "mean_interband_ε2_from_800_to_2500_nm": 52}, "structure": {"cell": {"a": 5.704, "c": 9.28}, "sites": [["Pr", "4f", "1/3", "2/3", 0.0646], ["Mn", "2a", 0, 0, 0], ["Mn", "6h", 0.8359, 0.6718, 0.25]], "relaxed_in": "r²SCAN", "starting_structure": "a calculated one from the Materials Project"}, "ground_state": {"method": "r²SCAN", "program": "our DFT code", "energy_above_hull_meV_per_atom": 38, "magnetic_order_without_4f_moments": "ferrimagnetic", "kind_of_order_is_decided_in_this_method": false}, "notes_on_the_results": {"notes": ["The free electrons' plasma energy is 1.80 eV (1.9 across c and 1.6 along c). The plasmon is given for light polarised across c, where the crystal conducts best. With the transitions between bands, the lowest plasmon lies at 12.31 eV, where that polarisation's ε₁ rises through zero and ε₂, with the free electrons' part, is 0.76.", "For light polarised across c, the ε₂ of the transitions between bands is already over 1 at 0.3 eV, the lowest energy that is looked at, so no onset is given. A clear window, in which it stays under 1 just above the plasmon, is looked for only where the plasmon lies under 5 eV.", "At 633 nm, depending on the polarisation, the reflectance runs from 57 to 65%, a contrast of 8 points.", "The absorption of a small sphere of it in water has no strong, clear peak between 0.5 and 5 eV, but rises to 85 μm² per μm³ by 5 eV. The sphere's plasmon needs ε₁ near −3.5 and a small ε₂.", "From 0.74 eV to 0.84 eV, ε₁ is negative for one polarisation and positive for another. But to count as hyperbolic it has to be larger in size than ε₂ in both, and no such range is 0.05 eV wide. Within that stretch it comes nearest at 0.79 eV, where ε is −1.7 + 67i across c and 3.5 + 66i along c.", "The order of its spins splits polarisations that the structure makes alike, so its contrast between polarisations and any hyperbolic range may owe something to that order, and aren't given as values.", "The remaining notes are on the crystal's structure and ground state.", "In its magnetic order, a distortion strains the crystal by up to 1.5% and shifts atoms by up to 0.09 Å, which is averaged out in the structure that is given."]}, "run_times": {"this_property": ["Our DFT code, r²SCAN single point with independent-particle optics (12 atoms, 400 k-points, 200-point k-mesh for the optics, 218 bands, k·p interpolation between the k-points, spin-polarised): 5.0 min on 16 vCPUs (Intel Xeon)."]}}